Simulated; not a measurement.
{"formula": "YRh2In", "space_group": "Fm-3m", "property": "plasma frequency and Fermi velocity", "method": {"name": "r²SCAN", "program": "The DFT code and BoltzTraP2 26.3.1", "known_error": "In our tests on 28 metals, its plasma frequencies missed the measured ones by 13% in the median and were mostly too high, most of all in the magnets Fe and FeSn, at 1.7 and 2.6 times the measured."}, "notes": ["BoltzTraP2 interpolated the bands from 624 irreducible k-points. The sums over the Fermi surface are at 300 K, without spin–orbit coupling. The plasma frequency is Drude's, unscreened. All electrons are taken to have one mean free path λ, which isn't calculated. Correlations that make electrons heavier are left out."], "values": {"plasma_frequency_eV": 3.0, "rms_fermi_velocity_1e5_m_per_s": 5.09, "resistivity_times_mean_free_path_1e-16_ohm_m2": 32.8}, "structure": {"cell": {"a": 6.599}, "sites": [["Y", "4a", 0, 0, 0], ["Rh", "8c", 0.25, 0.25, 0.25], ["In", "4b", 0.5, 0.5, 0.5]], "relaxed_in": "r²SCAN", "starting_structure": "a calculated one from the Materials Project"}, "ground_state": {"method": "r²SCAN", "program": "dft", "energy_above_hull_meV_per_atom": 0, "magnetic_order": "none"}, "notes_on_the_results": {"notes": ["On their own k-mesh, these sums have 0.24 states per eV and atom at the Fermi level."]}, "run_times": {"this_property": ["r²SCAN single point with band energies, 7 runs (4 atoms, 9×9×9 k-mesh): from 6 s (bands at 104 k-points) to 15 s (bands at 320 k-points) on 4 vCPUs (AMD EPYC), summing to 72 s.", "BoltzTraP2, band interpolation and Boltzmann transport, 4 runs (4 atoms, 3 bands): from 11 s (45 irreducible k-points) to 16 s (624 irreducible k-points) on 4 vCPUs (AMD EPYC), summing to 52 s.", "Together these used 8.3 vCPU-minutes."]}}